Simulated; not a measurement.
{"formula": "Sc2Ni9In", "space_group": "R-3m", "property": "Bader charges", "method": {"name": "r²SCAN, with Bader's analysis of the density", "program": "our DFT code", "known_error": "In our tests on over 100 crystals, our DFT code's and VASP's mean charges of an element differed by 0.01 e in the median, and by about 0.3 e at most, in perchlorates, where our DFT code's match a calculation with all the electrons."}, "notes": ["Sites are numbered by element in the order of the structure's list, and are given only where an element's atoms differ by 0.05 e or more.", "A Bader charge is not an oxidation state: in a salt it's usually smaller, and in an alloy it also counts how the atoms share the space.", "Our own script averages the atoms' charges, and gives any maximum of the density on a bond between two like atoms of a non-metal or metalloid to those atoms.", "Electrons between the atoms, as in an electride, count as an atom's unless the density has a maximum there."], "caution": "The crystal's structure or ground state is in some doubt; see the notes after the results.", "values": {"mean_charges_e": {"Sc": 1.55, "Ni": -0.41, "In": 0.61}, "charges_of_unlike_sites_e": {"Ni1": -0.62, "Ni2": -0.17, "Ni3": -0.46}, "mean_basin_volumes_Å3": {"Sc": 10.4, "Ni": 13.0, "In": 17.0}}, "structure": {"cell": {"a": 4.771, "c": 23.611}, "sites": [["Sc", "6c", 0, 0, 0.362], ["Ni", "3a", 0, 0, 0], ["Ni", "6c", 0, 0, 0.1664], ["Ni", "18h", 0.1649, 0.8351, 0.749], ["In", "3b", 0, 0, 0.5]], "relaxed_in": "r²SCAN", "starting_structure": "a calculated one from the Alexandria database"}, "ground_state": {"method": "r²SCAN", "program": "our DFT code", "energy_above_hull_meV_per_atom": 68, "magnetic_order": "ferromagnetic"}, "notes_on_the_results": {"notes": ["The remaining notes are on the crystal's structure and ground state.", "DFT often gives a metal weak moments that the real one lacks, so this one's may not be real."]}, "run_times": {"this_property": ["Our DFT code, r²SCAN single point with Bader charges (12 atoms, 784 k-points, spin-polarised): 62 s on 16 vCPUs (Intel Xeon)."]}}